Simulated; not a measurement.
{"formula": "Ca2Cu4GaGe3", "space_group": "P-4m2", "property": "electric field gradients and quadrupole couplings", "method": {"name": "r²SCAN", "program": "dft", "known_error": "In our tests on 74 crystals, 83 quadrupole couplings of various elements lay typically 10% from the measured ones, and within 25% four times in five, though small ones can be far off."}, "caution": "Some of these results are doubtful; see the notes after them.", "structure": {"cell": {"a": 4.09, "c": 10.249}, "sites": [["Ca", "2g", 0, 0.5, 0.2439], ["Cu", "1a", 0, 0, 0], ["Cu", "1b", 0.5, 0.5, 0], ["Cu", "2g", 0, 0.5, 0.6355], ["Ga", "1c", 0.5, 0.5, 0.5], ["Ge", "1d", 0, 0, 0.5], ["Ge", "2g", 0, 0.5, 0.8694]], "relaxed_in": "r²SCAN", "starting_structure": "a calculated one from the Alexandria database"}, "values": {"sites": null}, "ground_state": {"method": "r²SCAN", "program": "dft", "energy_above_hull_meV_per_atom": 18, "magnetic_order": "none"}, "notes_on_the_results": {"notes": ["The gradients are for atoms at rest. Vzz is the tensor's principal value of largest size, in 10²¹ V/m², and η its asymmetry. C_Q is the size of eQVzz/h, for ⁶³Cu, which has spin 3/2 and Q = −220 mb (Stone, IAEA, INDC(NDS)-0833, 2021). A site's number counts its element's sites in the structure's order. None is given as a value, since a gradient at Cu didn't settle.", "The gradient at Cu1 didn't settle, since its Vzz of about +0.20 changes by 0.09 on a coarser mesh of k-points.", "At Cu2, Vzz = +0.37 along c and η = 0, so ⁶³Cu has C_Q = 1.97 MHz and its NQR line at 0.984 MHz. A coarser mesh of k-points changes it by 13%.", "At Cu3, Vzz = −1.52 along c (towards a neighbouring Ge) and η = 0.92, so ⁶³Cu has C_Q = 8.08 MHz and its NQR line at 4.57 MHz. A coarser mesh of k-points changes it by 11%.", "By Löwdin's projections, Cu2's d orbitals hold 9.69 electrons, and dxy + dx²−y² − (dxz + dyz)/2 − dz² is +0.01, with z along the axis of Vzz; Cu3's d orbitals hold 9.69 electrons, and dxy + dx²−y² − (dxz + dyz)/2 − dz² is 0.00, with z along the axis of Vzz. These counts move charge from anions to cations, so they compare only between sites with like neighbours, and to about 0.03 electron. A positive imbalance makes Vzz more positive, but uneven p orbitals, which aren't counted, often outweigh it.", "Vzz at other sites: Ca +1.14, Ga −5.98, Ge1 −7.02, Ge2 +0.78.", "At another element's site that isn't called unsure, a coarser mesh of k-points may change the gradient by up to a quarter, or by 0.04 × 10²¹ V/m² where it is small."]}, "run_times": {"this_property": ["r²SCAN single point with electric field gradients, 2 runs (10 atoms): 26 s (1,152 k-points) and 43 s (2,312 k-points) on 16 vCPUs (AMD EPYC).", "r²SCAN single point (10 atoms, 576 k-points): 69 s on 4 vCPUs (AMD EPYC).", "Together these used 23 vCPU-minutes."]}}